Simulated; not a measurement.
{"formula": "GaGeTe", "space_group": "R-3m", "property": "point defect", "of": {"defect": "interstitial H"}, "method": {"name": "r²SCAN+rVV10 supercell at one k-point, searched from several starting structures in PBEsol, corrected for its size, and set against HSE06's band edges", "program": "VASP 6.6.1, with our DFT code for the band edges and the permittivity, and pydefect 0.10.1 for the correction", "known_error": "Hydrogen's levels were 0.07 eV from measured ones on average in eight semiconductors; formation energies were 0.5 eV off for Schottky and Frenkel pairs, nearly all in halides, and a like calculation of neutral oxygen vacancies was 0.8 eV off."}, "notes": ["H₂ is taken as no richer than at 1000 K and 1 bar, and all else is at 0 K.", "Only its likeliest places were calculated, so a lower one may have been missed. Only the nearest neighbours are listed, so longer bonds may be left out.", "The remaining notes are on the crystal's structure and ground state.", "Without spin–orbit coupling, a narrow gap in r²SCAN+rVV10 of a compound of Sb, Te, Hg or Tl can be too wide as well as too narrow."], "caution": "Some of these results are doubtful; see the notes after them.", "values": {"host_band_gap_eV": 0.9, "stable_charges": [1, -1], "transition_levels": [{"charges": "+1/-1", "above_valence_band_eV": 0.17, "below_conduction_band_eV": 0.72}], "formation_energy_with_fermi_level_at_valence_band_top_eV": {"+1": 1.72, "-1": 2.06}, "formation_energy_with_fermi_level_in_mid_gap_eV": 1.61, "growth_for_these_energies": {"favours_the_defect": "most", "chemical_potentials_from_elements_at_0_K_eV": {"H": -0.71}, "in_equilibrium_with": ["H₂ gas at 1000 K and 1 bar"]}}, "structure": {"cell": {"a": 4.05, "c": 35.078}, "sites": [["Ga", "6c", 0, 0, 0.2472], ["Ge", "6c", 0, 0, 0.178], ["Te", "6c", 0, 0, 0.3835]], "relaxed_in": "r²SCAN+rVV10", "starting_structure": "a calculated one from the Materials Project"}, "ground_state": {"method": "r²SCAN+rVV10", "program": "our DFT code", "energy_above_hull_meV_per_atom": 0, "magnetic_order": "none"}, "notes_on_the_results": {"notes": ["Charges from +1 to −1 were calculated, in a supercell of 48 atoms whose images lie 10.7 Å apart. There, at one mean-value k-point, away from Γ, VASP relaxed 14 defect structures with PBEsol, and then, with r²SCAN+rVV10, the best at each charge that the defect held. A relaxation stops, often at its first step in the second functional, once it is predicted to gain under 4 meV more in the first or 8 meV in the second, and that gain is counted. One that runs out of steps may have up to 50 meV left. The size correction (after Kumagai and Oba) uses a static permittivity of 8.3 to 12.7 by axis, from our DFT code's perturbation theory with r²SCAN. That functional gives this crystal a direct gap of only 0.55 eV, so the permittivity is a rough one, from a coarse k-mesh that avoids the points of high symmetry.", "Aligned by the mean electrostatic potential, HSE06's valence-band top lies 0.15 eV below r²SCAN+rVV10's, and its conduction-band bottom 0.20 eV above r²SCAN+rVV10's, whose gap is 0.54 eV with the supercell's settings. These values leave out spin–orbit coupling, which narrows the ground state's gap by 0.07 eV. Unless it is said below, a deep level stays put while those edges move, so its depth changes by that edge's shift.", "The level (+1/−1) takes more than one electron at once (negative U), and there the charge 0 lies 0.15 eV higher by a hydrogen-like estimate.", "At a charge of +1, it has 1 Ge at 1.65 Å and 1 Ga at 1.70 Å. At a charge of −1, it has 1 Ga at 1.70 Å."]}, "run_times": {"this_property": ["Our DFT code, r²SCAN single point, 2 runs (6 atoms): 6 s (64 k-points) and 7 s (338 k-points) on 4 vCPUs (AMD EPYC).", "Our DFT code, r²SCAN single point with band energies, 3 runs (6 atoms): from 7 s (98 k-points, bands at 4 k-points) to 13 s (169 k-points, bands at 88 k-points) on 4 vCPUs (AMD EPYC), summing to 29 s.", "Our DFT code, HSE06 single point with band energies (6 atoms, 100 k-points, bands at 2 k-points): 15 min on 16 vCPUs (AMD EPYC).", "Our DFT code, r²SCAN DFPT permittivity and Born charges with their ground state (6 atoms, 64 k-points): 5.6 min on 4 vCPUs (AMD EPYC).", "Our DFT code, r²SCAN DFPT Γ-point phonons with their ground state (6 atoms, 64 k-points): 9.0 min on 4 vCPUs (AMD EPYC).", "pydefect, finite-size charge corrections, 14 runs: 2 s each on 4 vCPUs, summing to 28 s.", "Its runs, timed or not, include those on the perfect crystal, and any on an element, but not those behind its hull of competing phases."]}}